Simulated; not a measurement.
{"formula": "Y5Ir3", "space_group": "P6_3/mcm", "property": "surface energy and work function", "of": {"face": "(0 0 0 1)", "terminations": ["Y3Ir3, with 2 Y at 1.56 Å beneath it as cut", "2 Y, with Y3Ir3 at 1.56 Å beneath it as cut"]}, "method": {"name": "r²SCAN on a slab", "program": "dft", "known_error": "In our r²SCAN tests, work functions were 0.2 eV too low on average and up to 0.7 (37 faces of 16 crystals), and five elements' mean surface energies within 21% of measurement; compounds' are untested."}, "notes": ["The surface stress is rough: in our test on one face of a metal, it went from 0.8 to 1.9 N/m with the mesh and the thickness.", "The cut breaks 20.1 Y–Ir (3.01 to 3.30 Å) and 13.4 Y–Y (3.13 to 3.48 Å) bonds per nm², for the two new faces together.", "The slab's two sides differ, so its energy and stress are their means, and any pair of numbers is in the order of the terminations.", "The slab is bare and stoichiometric. A learned potential (PET-OMat) chose its cut and starting positions, from which r²SCAN relaxed it, with its middle held. A reconstruction may have been missed, and no other thickness was tried.", "The values leave out spin–orbit coupling.", "The remaining notes are on the crystal's structure and ground state.", "A real form can lie above another if it is made at high pressure or temperature. DFT can also misrank two forms, as r²SCAN puts rutile above anatase, and hcp Co above bcc."], "values": {"mean_surface_energy_J_per_m2": 1.01, "work_function_eV": [3.36, 2.62], "mean_tensile_surface_stress_averaged_over_directions_N_per_m": 1.1, "outer_atoms_move_out_from_slab_middle_A": [{"Y": -0.05, "Ir": -0.48}, {"Y": 0.05}]}, "structure": {"cell": {"a": 8.307, "c": 6.257}, "sites": [["Y", "4d", "1/3", "2/3", 0], ["Y", "6g", 0.2625, 0, 0.25], ["Ir", "6g", 0.6117, 0, 0.25]], "relaxed_in": "r²SCAN", "starting_structure": "a calculated one from the Materials Project", "slab": {"atoms": 32, "thickness_A": 12.5, "surface_cell": {"a": 8.31, "b": 8.31, "gamma": 120.0}}}, "ground_state": {"method": "r²SCAN", "program": "dft", "energy_above_hull_meV_per_atom": 49, "magnetic_order": "none"}, "notes_on_the_results": {"notes": ["Another cut of this face gives 1.01 J/m².", "The remaining notes are on the crystal's structure and ground state.", "The crystal lies 49 meV per atom above another structure of this formula, one from the Materials Project in space group P4/ncc."]}, "run_times": {"this_property": ["The learned potential PET-OMat, first guess at the structure, which DFT may not use (16 atoms): 7 s on 4 vCPUs (Intel Xeon).", "The learned potential PET-OMat, screening and relaxations of candidate slabs, 4 runs: from 50 s (at most 112 atoms, 1 face) to 5.8 min (at most 112 atoms, 12 faces) on 16 vCPUs (AMD EPYC), summing to 11 min.", "r²SCAN relaxation in a fixed cell, 2 runs (cell with vacuum): 27 s (32 atoms, 25 k-points, 4 steps) and 1.9 min (64 atoms, 15 k-points, 6 steps) on 16 vCPUs (AMD EPYC).", "r²SCAN relaxation in a fixed cell (32 atoms, 30 k-points, cell with vacuum, 4 steps): 2.4 min on 4 vCPUs (Intel Xeon 6975P-C).", "r²SCAN relaxation in a fixed cell (64 atoms, 15 k-points, cell with vacuum, 6 steps): 6 s on one H100 GPU.", "r²SCAN single point (64 atoms, 28 k-points, cell with vacuum): 6 s on one H100 GPU.", "r²SCAN single point, 3 runs: from 51 s (32 atoms, 308 k-points) to 1.8 min (64 atoms, 28 k-points, cell with vacuum) on 16 vCPUs (AMD EPYC), summing to 4.2 min.", "r²SCAN single point, 4 runs: from 62 s (16 atoms, 539 k-points) to 6.2 min (32 atoms, 49 k-points, cell with vacuum) on 4 vCPUs, summing to 11 min.", "Together these used 5.5 vCPU-hours and 12 s of an H100.", "These runs were for 4 cuts of its faces together."]}}